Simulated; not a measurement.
{"fragment": "C2H6", "formula": "C2H6", "face": "Ru(10-15)", "about": "Part of a network of reactions for the thermal atomic layer deposition of Ru on itself. The slab was cut from the crystal at rev-vdW-DF2's lattice (a = 2.711, c = 4.276 Å), and is 7.2 Å thick, with its lowest 50% of atoms held. It has narrow (0001) terraces, between steps of both close-packed sorts. In rev-vdW-DF2's tests of this slab with Cl, CO and an adatom, a finer k-mesh than the energies' moved an energy of adsorption by up to 0.01 eV (0.6%), a wider cell (where the site was the same) by 0.01 eV (0.6%), and more held layers by 0.13 eV (7.0%), where the percentages are of those energies' mean size.", "method": "Plane-wave PAW DFT. rev-vdW-DF2 made the structures and vibrations, from starts that learned potentials proposed, and r²SCAN+rVV10, optB88-vdW and RPBE are single points on those structures. optB88-vdW is close kin to rev-vdW-DF2, so their agreement shows little, and RPBE has no dispersion, so it binds large fragments too weakly. A star marks what is adsorbed. Each fragment is alone in its cell on a clean face, where a film that grows is crowded and rough. Energies are electronic, with no zero-point energy unless they say so. The slab is Ru80, with its lowest 40 atoms held, in a cell of 1.35 nm² by 25 Å, with a dipole correction. Its k-mesh is 2×2 shifted for structures and 3×3 for energies, which are extrapolated from a Gaussian smearing of 0.2 eV. Each energy had a search for lower electronic states. rev-vdW-DF2's also tested for a magnet, and the other methods have spin only where it found one. Free molecules and solids were relaxed in rev-vdW-DF2 too, in cells and meshes of their own, and each method has one cutoff for them and the slab. Atoms count as bonded within 1.22 times the sum of their covalent radii plus 0.1 Å, and hollows of different stacking aren't told apart. Wavenumbers are with the slab held still, so by the reduced mass the stretch of a bond to one of its atoms is too low, by up to about half where that atom is much the lighter.", "search": "The learned potential PET-MAD relaxed 40 starts, which were made by docking it at random sites. It then tried 16 changes to the lowest. Another learned potential relaxed 96 more starts. DFT relaxed 5 of the proposed structures.", "known_errors": ["Against 9 binding energies of H, O and small molecules on Ru, Rh and Ir, derived from measurements, the mean absolute error was 0.33 eV (29% of the mean size) in rev-vdW-DF2, 0.49 (43%) in r²SCAN+rVV10, 0.33 (29%) in optB88-vdW and 0.29 (25%) in RPBE. In rev-vdW-DF2, all of them were too strong. RPBE's error is mostly that of NH₃ and two alkanes, which it binds too weakly or not at all. In rev-vdW-DF2, 7 differences between them of over 0.2 eV (0.61 on average) were 25% off, and 100% had the right sign. So rev-vdW-DF2 missed our pass mark (0.2 eV and 25%, with differences under 50% off and 85% right in sign). Trends between faces are barely tested. No measured case had a halogen, a precursor or a large ligand, or was on Mo or a compound.", "A random 75 early fragments were searched again, about three times as hard and from another seed. In rev-vdW-DF2 that found a state over 0.1 eV lower (3% of a mean formation energy) in 6 of them, by at most 0.8 eV. The larger ones among them had had about 50 to 65 starts on PET-MAD, where later ones have 112."], "adsorption_energy_eV": {"reaction": "C2H6(g) → C2H6*", "rev-vdW-DF2": -0.48, "r²SCAN+rVV10": -0.65, "optB88-vdW": -0.49, "RPBE": 0.13, "range": "0.78 eV, 178% of their mean size (0.17 eV without RPBE)", "signs": "differ, but only by RPBE's"}, "formation_energy_eV": {"reaction": "2 CH4(g) → C2H6* + H2(g)", "rev-vdW-DF2": 0.24, "r²SCAN+rVV10": 0.15, "optB88-vdW": 0.23, "RPBE": 0.95, "range": "0.80 eV, 204% of their mean size (0.09 eV without RPBE)", "signs": "agree"}, "desorption": {"about": "Whole, by detailed balance with an ideal gas, assuming that every collision sticks with no barrier, on 15 sites a nm². It may react sooner. The adsorbate's atoms vibrate harmonically on a rigid slab, with imaginary modes and those under 50 cm⁻¹ raised to that, which understates the entropy of what is loosely bound.", "°C": [200, 300, 400], "rev-vdW-DF2_zero_point_change_on_adsorbing_eV": -0.02, "free_energy_of_adsorption_at_10_Pa_eV": {"rev-vdW-DF2": [0.53, 0.73, 0.94], "r²SCAN+rVV10": [0.35, 0.56, 0.76], "optB88-vdW": [0.52, 0.72, 0.93]}, "log10_rate_constant_per_s": {"rev-vdW-DF2": [9.8, 10.6, 11.1], "r²SCAN+rVV10": [7.9, 9.0, 9.8], "optB88-vdW": [9.7, 10.5, 11.0], "range": [1.9, 1.6, 1.3]}, "unbound_at_this_structure_or_too_weakly_bound_for_a_rate_in": ["RPBE"]}, "in_rev-vdW-DF2": {"bonded": "no bond to the slab", "bonds_to_the_slab_Å": "none, and the nearest contact is 2.07 Å", "own_bonds_Å": {"C1–H2": 1.11, "C1–H3": 1.1, "C1–H4": 1.13, "C1–C5": 1.52, "C5–H6": 1.12, "C5–H7": 1.1, "C5–H8": 1.1}, "bader_charge_e": 0.02, "bader_charges_e": {"C1": -0.04, "H2": 0.02, "H3": 0.03, "H4": -0.02, "C5": 0.03, "H6": -0.04, "H7": 0.02, "H8": 0.02}, "work_function_eV": {"clean": 4.87, "with_it": 4.38}, "largest_move_of_a_slab_atom_Å": 0.03, "wavenumbers_cm-1": "20 51 92 104 147 219 361 763 815 988 1108 1167 1296 1351 1384 1408 1428 1484 2622 2708 2841 2973 2989 3030", "poses_and_their_eV_above_it_on_the_structures_mesh": [["no bond to the slab", 0.0], ["no bond to the slab", 0.08]], "structure_Å": "C1 0.00 0.00 2.37; H2 -0.88 0.19 1.71; H3 -0.10 0.69 3.22; H4 0.97 0.32 1.89; C5 0.07 -1.46 2.79; H6 0.07 -2.15 1.91; H7 0.98 -1.68 3.38; H8 -0.81 -1.75 3.37"}, "run_times": ["a search for a fragment's poses with the learned potential PET-MAD (88 atoms): 339 s on 16 vCPUs (AMD EPYC).", "relaxations with a learned potential, and not DFT (88 atoms): 19 s on one shared H100.", "rev-vdW-DF2 relaxation of a slab, 6 runs (80 to 88 atoms): 45 to 636 s each on 16 vCPUs (AMD EPYC, Intel Xeon).", "rev-vdW-DF2 single point on a slab, with a search for lower electronic states, 3 runs (80 to 88 atoms): 31 to 991 s each on 16 vCPUs (AMD EPYC, Intel Xeon).", "r²SCAN+rVV10 single point on a slab, with a search for lower electronic states, 2 runs (80 to 88 atoms): 170 to 523 s each on 16 vCPUs (AMD EPYC, Intel Xeon).", "optB88-vdW single point on a slab, with a search for lower electronic states, 2 runs (80 to 88 atoms): 45 to 80 s each on 16 vCPUs (AMD EPYC, Intel Xeon).", "RPBE single point on a slab, with a search for lower electronic states, 2 runs (80 to 88 atoms): 39 to 63 s each on 16 vCPUs (AMD EPYC).", "rev-vdW-DF2 force constants of an adsorbate by finite differences in the DFT code, 2 runs (88 atoms): 581 to 1,979 s each on 16 vCPUs (AMD EPYC, Intel Xeon)."]}